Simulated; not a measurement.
{"formula": "Ba3Sn2O7", "space_group": "I4/mmm", "property": "point defect", "of": {"defect": "interstitial O"}, "method": {"name": "r²SCAN supercell at one k-point, searched from several starting structures in PBEsol, corrected for its size, and set against HSE06's band edges", "program": "VASP 6.6.1, with our DFT code for the band edges and the permittivity, and pydefect 0.10.1 for the correction"}, "notes": ["Charges from +2 to −2 were calculated, in a supercell of 108 atoms whose images lie 12.4 Å apart. There, at one mean-value k-point, away from Γ, VASP relaxed 16 defect structures with PBEsol, and then, with r²SCAN, the best at each charge that the defect held. A relaxation stops, often at its first step in the second functional, once it is predicted to gain under 4 meV more in the first or 8 meV in the second, and that gain is counted. One that runs out of steps may have up to 50 meV left. The size correction (after Kumagai and Oba) uses a static permittivity of 14.0 to 18.8 by axis.", "O₂ is taken as no richer than at 1000 K and 1 bar, and all else is at 0 K.", "The remaining notes are on the crystal's structure and ground state.", "The gap in r²SCAN is typically 20 to 30% too narrow, by our tests."], "caution": "Some of these results are doubtful; see the notes after them.", "structure": {"cell": {"a": 4.148, "c": 21.564}, "sites": [["Ba", "2a", 0, 0, 0], ["Ba", "4e", 0, 0, 0.1853], ["Sn", "4e", 0, 0, 0.4038], ["O", "2b", 0, 0, 0.5], ["O", "4e", 0, 0, 0.3084], ["O", "8g", 0, 0.5, 0.0952]], "relaxed_in": "r²SCAN", "starting_structure": "a calculated one from the Open Quantum Materials Database"}, "values": {"host_band_gap_eV": 3.54, "stable_charges": [1, 0, -2], "further_charges_may_be_stable": true, "transition_levels": [{"charges": "+1/0", "above_valence_band_eV": 0.99, "below_conduction_band_eV": 2.55}, {"charges": "0/-2", "above_valence_band_eV": 2.78, "below_conduction_band_eV": 0.76}], "formation_energy_with_fermi_level_at_valence_band_top_eV": {"+1": 1.04, "0": 2.03, "-1": 4.88, "-2": 7.58}, "formation_energy_with_fermi_level_in_mid_gap_eV": 2.03, "growth_for_these_energies": {"favours_the_defect": "most", "chemical_potentials_from_elements_at_0_K_eV": {"O": -1.1}, "in_equilibrium_with": ["O₂ gas at 1000 K and 1 bar"]}, "opposite_growth": {"chemical_potentials_from_elements_at_0_K_eV": {"O": -3.2}, "in_equilibrium_with": ["elemental Sn", "solid Ba₂SnO₄ from the Materials Project"], "adds_to_formation_energy_eV": 2.1}, "unpaired_electrons": {"+1": 1, "0": 0, "-2": 0}, "capture_of_a_carrier": {"charge_before": 1, "captures": "electron", "zero_phonon_line_eV": 2.55, "relaxation_energy_eV": 0.9, "mean_phonon_energy_meV": 94, "huang_rhys_factor": 9.6, "classical_barrier_to_nonradiative_capture_eV": 0.76, "emission_peak_if_radiative_eV": 1.65, "emission_width_at_300_K_eV": 0.7}}, "ground_state": {"method": "r²SCAN", "program": "our DFT code", "energy_above_hull_meV_per_atom": 0, "magnetic_order": "none"}, "notes_on_the_results": {"notes": ["Aligned by the mean electrostatic potential, HSE06's valence-band top lies 0.83 eV below r²SCAN's, and its conduction-band bottom 0.12 eV above r²SCAN's, whose gap is 2.59 eV with the supercell's settings. These values leave out spin–orbit coupling, which hardly changes the ground state's gap. Unless it is said below, a deep level stays put while those edges move, so its depth changes by that edge's shift.", "The level (0/−2) takes more than one electron at once, but there the charge −1 lies 0.08 eV higher, so near that a negative U isn't shown.", "At a charge of −2, it has 4 Ba at 2.43 Å and 4 O at 2.79 Å. At a charge of 0, it has 1 O at 1.49 Å. At a charge of +1, with one unpaired electron and 71% of the atoms' spin on two O, it has 1 O at 1.36 Å.", "From its element at 0 K, whatever else that would form, it costs 1.10 eV less.", "At a charge of +1 the defect can capture an electron from the conduction-band bottom, which frees 2.55 eV. The atoms then move, by 2.0 amu^½ Å in mass-weighted distance, and give 0.90 eV to phonons, so the emission peaks at 1.65 eV. Of that relaxation, 0.30 eV is the correction for the cell's size, mostly for the ions' polarisation beyond it. The motion and its forces are only those within the cell. By the forces that set off that motion, the phonons' mean energy is 94 meV, and so the Huang–Rhys factor is 9.6. That makes the band 0.68 eV wide at half its height in the cold, and 0.70 eV at 300 K. The two states' parabolas cross 0.76 eV up, which is the classical barrier to capture without light. Any error in HSE06's gap passes into these energies. Stiff modes rule the phonons' mean energy, so the Huang–Rhys factor is a lower bound. In our tests in GaN, this method's emission peaks were 0.15 to 0.9 eV too low.", "With the Fermi level at the valence-band top, the formation energy is 2.61 eV at a charge of +2. By these runs that charge is never stable, and in a larger cell the defect may not keep it.", "Each charge's spin was chosen at a k-point that splits degenerate levels, and in PBEsol unless another came close there, so a higher one may be the true one. Only its likeliest places were calculated, so a lower one may have been missed. Only the nearest neighbours are listed, so longer bonds may be left out. HSE06 often makes so wide a gap too narrow, by a few tenths of an eV or, in the widest, by over 2 eV, so levels may lie further from one edge or both than is given, and one just inside the true gap may be missed. The edges' error also passes into the formation energies of charged states, and of those with a shallow or localised carrier."], "on_the_method": {"known_error": "This sort of defect wasn't checked systematically, but donors' levels deeper than 0.1 eV were 0.4 eV from measured ones on average, and anion vacancies' 0.6 eV; formation energies were 0.5 eV off for Schottky and Frenkel pairs, nearly all in halides, and a like calculation of neutral oxygen vacancies was 0.8 eV off."}}, "run_times": {"this_property": ["Our DFT code, r²SCAN single point (12 atoms, 64 k-points): 6 s on 4 vCPUs (Intel Xeon 6975P-C).", "Our DFT code, HSE06 single point with band energies (12 atoms, 64 k-points, bands at 1 k-point): 16 min on 16 vCPUs (Intel Xeon).", "Our DFT code, r²SCAN single point with band energies (12 atoms, 147 k-points, bands at 4 k-points): 6 s on 4 vCPUs (AMD EPYC).", "Our DFT code, r²SCAN DFPT Γ-point phonons, permittivity and Born charges with their ground state (12 atoms, 100 k-points, further k-points of its own for the field's response): 27 s on 16 vCPUs (AMD EPYC).", "pydefect, finite-size charge corrections, 16 runs: 1 to 3 s each on 4 vCPUs, summing to 33 s.", "Its runs, timed or not, include those on the perfect crystal, and any on an element, but not those behind its hull of competing phases."]}}